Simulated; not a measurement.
{"formula": "BaGd2PdO5", "space_group": "P4/mbm", "property": "magnetocrystalline anisotropy and orbital moments", "method": {"name": "r²SCAN with spin–orbit coupling, in the projected form, by second variation, and then self-consistently, without the spins' canting", "program": "dft", "known_error": "On insulators of Gd and Eu in our tests, the results that passed our checks missed the measured anisotropy by up to 0.4 meV for each such atom. r²SCAN has no unique form for spins that can tilt. On 60 random magnets with small cells, in the DFT code but with older PAW data and coarser k-meshes, the spin–orbit part in its multicollinear form, which we trust less, differed from the projected form's by a median of 21%, and had the other sign for 6."}, "notes": ["These values belong to the calculated collinear order, which may well not be the real one, and another order would have others.", "A half-filled f shell has next to no orbital moment, so its own anisotropy is small. In our tests on gadolinium and on compounds of it and of europium, the results that passed our checks missed the measured anisotropy by up to 0.4 meV for each such atom in insulators, in r²SCAN, and by up to 1.8 in metals, in PBEsol.", "The anisotropy is for 0 K, and includes the dipolar energy. We haven't tested the orbital moments against measurements.", "The remaining notes are on the crystal's structure and ground state.", "The gap in r²SCAN is typically 20 to 30% too narrow, by our tests.", "r²SCAN can choose the wrong magnetic order, or give one to a crystal that really has none."], "structure": {"cell": {"a": 6.608, "c": 5.882}, "sites": [["Ba", "2a", 0, 0, 0], ["Gd", "4h", 0.1736, 0.6736, 0.5], ["Pd", "2d", 0, 0.5, 0], ["O", "2b", 0, 0, 0.5], ["O", "8k", 0.3586, 0.8586, 0.2548]], "relaxed_in": "r²SCAN", "starting_structure": "a measured one from the Crystallography Open Database"}, "values": {"anisotropy_constant_MJ_per_m3": 0.067, "anisotropy_energy_meV_per_magnetic_atom": 0.027, "easy_axis": "c", "direction_is_clear_of_the_known_error": false, "orbital_moments_μB": {"spins along c": {"Gd": 0.015}, "spins along a": {"Gd": 0.016}}}, "ground_state": {"method": "r²SCAN", "program": "dft", "energy_above_hull_meV_per_atom": 0, "magnetic_order": "antiferromagnetic"}, "notes_on_the_results": {"notes": ["In the calculated order, spins are parallel out to 3.25 Å, and opposed in all of the Gd–Gd pairs at 3.45 Å and in none at 4.89 Å. The real crystal's pattern can be another.", "Spin–orbit coupling is added to the collinear state by second variation, and then self-consistently. In r²SCAN the spin moments within atomic spheres are Gd ±6.84 μB. Without spin–orbit coupling, and on a rough k-mesh, the gap is about 2.5 eV. With the coupling, the narrowest in the self-consistent runs is 2.52 eV.", "The easy axis comes out as c. Spins at right angles to it, along a, cost 0.0270 meV per magnetic atom more, so K = 0.067 MJ/m³. K is less than semilocal functionals can miss by for half-filled f shells, so which direction is easier isn't settled.", "In meV per magnetic atom, the energy along a less that along c is made of −0.080 from spin–orbit coupling in second variation, +0.001 from making it self-consistent and +0.107 from the dipolar fields between the atoms (without a sample's shape). Half the change in each element's spin–orbit energy is Ba −0.001, Gd −0.078, Pd −0.015, O +0.006. That splits what two elements cause together equally between them, and would add up to the first part if second order were exact.", "Orbital moments are means over a site's atoms, projected on orthogonalised (Löwdin) atomic orbitals, in second variation, and positive where parallel to the atom's spin.", "The dipolar part is summed over the spin density of the run without spin–orbit coupling. It leaves out each atom's field on itself, taking an atom to be all the points that lie nearest to it.", "In its projected form, r²SCAN sees the spin density only along the direction that is being tested, so a tilt of the spins away from that direction has no exchange field. Symmetry lets the spins cant when they lie along some of these directions. The projected form leaves out the energy of that canting, which can exceed the whole anisotropy, and reverse its sign. Second variation in the multicollinear form, which includes canting but can also give an ion a false anisotropy, above all one of spin ½, would make the whole energy along a less that along c +0.0164 meV per magnetic atom, in place of +0.0270.", "The finest k-mesh has 288 points, with a smearing of 0.05 eV. The directions are compared by their free energies at that smearing. The PAW data and the cutoff, of 594 eV, are the defaults of the DFT code."]}, "run_times": {"this_property": ["r²SCAN single point (18 atoms, 36 k-points, spin-polarised): 19 s on 16 vCPUs (Intel Xeon).", "NumPy and SciPy, dipolar sum over the spin density: 13 s on 16 vCPUs (Intel Xeon).", "r²SCAN single point with force-theorem magnetic anisotropy, continued from the converged state (18 atoms, 36 k-points, 288-point k-mesh for the non-self-consistent bands, spin-polarised): 2.3 min on 16 vCPUs (Intel Xeon).", "r²SCAN+SOC single point, 2 runs (18 atoms, 288 k-points, non-collinear): 2.6 to 4.5 min each on 16 vCPUs (Intel Xeon).", "r²SCAN single point with force-theorem magnetic anisotropy (18 atoms, 36 k-points, 288-point k-mesh for the non-self-consistent bands, spin-polarised): 3.0 min on 16 vCPUs (Intel Xeon).", "Together these used 3.4 vCPU-hours."]}}